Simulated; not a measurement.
{"formula": "NaZr2TiF11", "space_group": "C2/m", "property": "band gap and magnetic moments under pressure", "method": {"name": "r²SCAN+U (U = 1.4 eV on Ti), from cells of slightly less and more volume with the shape and atoms relaxed, at 0 K", "program": "dft", "known_error": "In our tests of r²SCAN on nine mostly stiff crystals without moments, the gap's dE/d ln V was on average 1.0 eV from the measured one and its dE/dP 7 meV per GPa, though a soft crystal's error per GPa can be many times that, and those tests say nothing of a magnet's slopes."}, "notes": ["The remaining notes are on the crystal's structure and ground state.", "In our tests on five chlorides and bromides, the gap in r²SCAN with a U was up to 1.5 eV too narrow. We have tested no fluoride, whose gap may be several eV too narrow.", "r²SCAN+U can choose the wrong magnetic order, or give one to a crystal that really has none."], "caution": "The crystal's structure or ground state is in some doubt; see the notes after the results.", "values": {"gap_slope_with_pressure_meV_per_GPa": -59.1, "gap_slope_with_log_volume_eV": 4.01, "least_direct_gap_slope_with_log_volume_eV": 3.96, "log_moment_slope_with_log_volume": -0.02, "hydrostatic_bulk_modulus_GPa": 67.9}, "structure": {"cell": {"a": 9.239, "b": 6.81, "c": 7.855, "beta": 116.3}, "sites": [["Na", "2a", 0, 0, 0], ["Zr", "4i", 0.4984, 0, 0.7679], ["Ti", "2c", 0, 0, 0.5], ["F", "2d", 0, 0.5, 0.5], ["F", "4g", 0, 0.3304, 0], ["F", "4i", 0.2531, 0, 0.6478], ["F", "4i", 0.2652, 0, 0.1075], ["F", "8j", 0.0122, 0.2087, 0.3037]], "relaxed_in": "r²SCAN+U (U = 1.4 eV on Ti)", "starting_structure": "a calculated one from the Materials Project"}, "ground_state": {"method": "r²SCAN+U", "program": "dft", "energy_above_hull_meV_per_atom": 12, "band_gap_eV": 1.12, "magnetic_order": "ferromagnetic", "kind_of_order_is_decided_in_this_method": false}, "notes_on_the_results": {"notes": ["With 2% less and more volume (steps of 0.02 in ln V), and the shape and atoms relaxed, in the same magnetic order, the pressure changes by +1.43 and −1.29 GPa, which is a bulk modulus of 67.9 GPa. Each 1% of volume changes a by 0.28%, b by 0.43% and c by 0.20%, and the angles too.", "The r²SCAN+U gap changes by −77 meV when squeezed and by +84 meV when stretched, so dE/d ln V is 4.01 eV and dE/dP is −59.1 meV per GPa.", "The least direct gap changes by −76 meV when squeezed and by +83 meV when stretched, so its dE/d ln V is 3.96 eV and its dE/dP is −58.3 meV per GPa.", "The integral of the spin density's size, which is 0.14 μB per atom, changes by +0.04% when squeezed and by −0.04% when stretched, so d ln m/d ln V is −0.02. The net moment doesn't change.", "The remaining notes are on the crystal's structure and ground state.", "The magnetic order is undecided, since the lowest states are too close to rank with confidence.", "The gap depends on the order: in r²SCAN+U and on the same k-points, another state, with opposed spins and no net moment, has a gap that is 0.08 eV wider."]}, "run_times": {"this_property": ["r²SCAN+U relaxation in a fixed cell, 7 runs (15 atoms, 192 k-points, spin-polarised): from 18 s (1 step) to 67 s (5 steps) on 16 vCPUs (AMD EPYC), summing to 4.7 min.", "r²SCAN+U single point with band energies, 3 runs (15 atoms, 192 k-points, spin-polarised): from 24 s (bands at 63 k-points) to 28 s (bands at 64 k-points) on 16 vCPUs (AMD EPYC), summing to 79 s.", "Together these used 96 vCPU-minutes."]}}